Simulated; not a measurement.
{"formula": "GdPb3", "space_group": "Pm-3m", "property": "optical response and colour of a metal", "method": {"name": "r²SCAN", "program": "dft", "known_error": "In our tests on 21 metals, its reflectance near 633 nm missed the measured one by 4 percentage points in the median, but by 19 to 28 in copper, TiN and AuAl₂, and in an earlier test by 38 in VN."}, "notes": ["The spectrum is that of independent particles, without local fields or spin–orbit coupling. The free electrons' damping isn't calculated, but taken as 0.1 eV. The transitions between bands are smeared by 0.1 eV, and their lifetimes, which would smooth peaks and dips, are left out.", "A reflectance is a flat surface's at normal incidence, and the colour is that of its mirror reflection in daylight. They and ε are means over polarisations. The film is free-standing and has that mean ε, and the sunlight is AM1.5G. The sphere is far smaller than the wavelength, and a value for a range is a mean over photon energy.", "The lowest plasmon is taken as the first energy at which ε₁ rises through zero with an ε₂ under 2, or under 5 if that zero is sharp. The strongest peak of energy loss can lie far higher. Over 8 eV ε₁ often grazes zero, so the plasmon can be many eV wide, and another zero could have counted. Its energy hasn't been tested against measurement.", "The remaining notes are on the crystal's structure and ground state.", "r²SCAN can choose the wrong magnetic order in a metal."], "caution": "Some of these results are doubtful; see the notes after them.", "values": {"unscreened_plasma_energy_of_free_electrons_eV": 6.11, "least_unscreened_plasma_energy_over_polarisations_eV": 6.05, "lowest_plasmon_eV": 13.06, "interband_onset_eV": null, "reflectance_percent": {"450 nm": 67, "550 nm": 69, "633 nm": 73, "650 nm": 74}, "permittivity_at_633_nm": {"ε1": -18, "ε2": 22}, "interband_ε2": {"0.5 eV": 77, "0.75 eV": 48, "1 eV": 40, "1.25 eV": 50, "1.5 eV": 35, "2 eV": 20, "3 eV": 12, "5 eV": 7.3}, "plasmonic_quality_−ε1/ε2_at_633_nm": 0.82, "colour_CIELAB": {"L*": 87, "a*": 2, "b*": 2, "C*": 3}, "sunlight_absorbed_by_an_opaque_piece_percent": 26, "daylight_through_a_10_nm_film_percent": 20, "absorption_of_a_small_sphere_in_water_um2_per_um3": {"400 to 700 nm": 13, "700 to 1350 nm": 2.9}, "mean_interband_ε2_from_800_to_2500_nm": 47}, "structure": {"cell": {"a": 4.866}, "sites": [["Gd", "1a", 0, 0, 0], ["Pb", "3c", 0, 0.5, 0.5]], "relaxed_in": "r²SCAN", "starting_structure": "a measured one from the Crystallography Open Database"}, "ground_state": {"method": "r²SCAN", "program": "dft", "energy_above_hull_meV_per_atom": 3, "magnetic_order": "antiferromagnetic"}, "notes_on_the_results": {"notes": ["The free electrons' plasma energy is 6.11 eV (6.1 along c, 6.1 along b and 6.1 along a). With the transitions between bands, the lowest plasmon lies at 13.06 eV, where the mean ε₁ rises through zero and ε₂, with the free electrons' part, is 0.41.", "The mean ε₂ of the transitions between bands is already over 1 at 0.3 eV, the lowest energy that is looked at, so no onset is given. A clear window, in which it stays under 1 just above the plasmon, is looked for only where the plasmon lies under 5 eV.", "The absorption of a small sphere of it in water has no strong, clear peak between 0.5 and 5 eV, but rises to 71 μm² per μm³ by 5 eV. The sphere's plasmon needs ε₁ near −3.5 and a small ε₂.", "These are the figures of the magnetic order that is given, and can change much with that order. The plasma energy and colour can be far off if the moments are false. Its magnetic order, with its orbitals, has less symmetry than the structure, and so adds to any difference between polarisations. Domains, or warmth, would average that part out. r²SCAN misplaces the f levels of Gd, so the transitions from or to them are unreliable."]}, "run_times": {"this_property": ["r²SCAN single point with independent-particle optics (8 atoms, 1,024 k-points, 87 empty bands, spin-polarised): 19 min on 16 vCPUs (AMD EPYC)."]}}